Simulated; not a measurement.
{"material": "amorphous La₀.₇Ga₀.₃O₁.₅ on 4H-SiC", "family": "amorphous insulators on GaN and silicon carbide", "design": {"channel": "4H-SiC", "host": "La", "guest": "Ga", "share": 0.3, "nitrogen": 0}, "what": "band alignment of amorphous La₀.₇Ga₀.₃O₁.₅ on 4H-SiC(0001)", "method": "The line-up is the mean of 10 stacks in r²SCAN, and the insulator's edges are the median of 6 vibrating cells in dielectric-dependent PBE0. All were quenched with the learned potential PET-MAD. The channel's edges are HSE06's, with spin–orbit coupling. The code is our DFT code, but for the channel's lattice and spin–orbit shift and the permittivity, which are VASP's. The interfaces are abrupt, with no interlayer. A stack has a gap if r²SCAN gives it over 0.3 eV at its one k-point. The others are averaged in, and the barriers are unsound if they are the majority. The optical permittivity is from r²SCAN in VASP.", "check_against_measurements": {"summary": "Barriers for holes were compared with 18 photoemission values from three groups, mostly of simple oxides on GaN. A change of insulator within one group's values was 0.63 eV off, against 1.03 eV for predicting no change, but among the metal oxides alone it was hardly better than predicting no change. Barriers for electrons failed the same check (1.6 eV off, no better than no change), and oxynitrides, the interface's own dipole and the other properties are unchecked.", "properties": {"barrier for holes": {"bar": "missed, with an error in a change of 0.63 eV, where 0.5 was allowed and predicting no change gives 1.03", "least_change_taken_as_resolved": "0.65 eV"}}, "failed": {"barrier for electrons": "an error in a change of 1.63 eV, against a bar of 0.50 and 1.60 for predicting no change"}}, "known_limit": "Against 12 measured cases on GaN and SiC, ten of this method's conduction edges were within about 0.8 eV, as often high as low. MgO's was about 3 eV too low, and that of an oxide of Al and Ti 1.5 eV too high. So a change in the barrier for electrons between insulators was no better than predicting none.", "caveats": ["By our own rule, a cell is partly crystallised if its cations' strongest Bragg peak is over half a perfect crystal's. Glassy ones have 0.15 to 0.4 of it, and some lie between.", "The hybrid's gaps of these glasses can miss those of real films by about 2 eV either way. Silica's is 9.9 eV against a measured 8.9 (Afanas'ev and Stesmans, 2000), and MgO's barriers on GaN are 2.3 eV for holes and 0.1 for electrons, against a measured 1.2 and 2.8 (Supardan and colleagues, 2019)."], "percent_of_stacks_with_a_gap": 70.0, "channel_gap_ev": 3.137, "values": {"electron_barrier_ev": 0.112, "hole_barrier_ev": 2.057, "insulator_gap_ev": 5.305, "density_g_cm3": 5.766, "optical_permittivity": 3.942}, "standard_errors_of_sampling": {"electron_barrier_ev": 0.139, "hole_barrier_ev": 0.135, "insulator_gap_ev": 0.076, "density_g_cm3": 0.02, "optical_permittivity": 0.013}, "partly_crystallised_but_counted_with_the_rest": {"stacks": "1 of 10", "cells_of_the_glass": "0 of 6"}, "definitions": "The barrier for holes is the channel's valence edge less the insulator's, and that for electrons is the insulator's conduction edge less the channel's. By our own rule, the glass's valence edge passes over one filled level for every 20 anions, which in oxides usually puts it 0.2 to 0.7 eV under the highest, and with nitrogen can put it further. Its conduction edge passes over up to as many empty levels that are spread over fewer than ten atoms.", "run_times": ["r²SCAN and HSE06 on the channel's crystal in our DFT code (8 atoms): 8 s on 16 vCPUs (Intel Xeon).", "melt, quench and vibrations of the glass with PET-MAD, 6 runs (100 atoms): 1,603 to 2,159 s each on 4 vCPUs (AMD EPYC).", "r²SCAN relaxation of the glass in our DFT code, 6 runs (100 atoms): 119 to 457 s each on 16 vCPUs (AMD EPYC, Intel Xeon).", "levels of the glass in our DFT code, once with HSE06 and twice with dielectric-dependent PBE0, 6 runs (100 atoms): 349 to 1,596 s each on 16 vCPUs (AMD EPYC, Intel Xeon).", "melt and quench of the insulator on the channel with PET-MAD, 10 runs (270 atoms): 560 to 1,068 s each on 16 vCPUs (AMD EPYC, Intel Xeon).", "r²SCAN relaxation of the stack in our DFT code, 10 runs (366 atoms): 232 to 871 s each on 16 vCPUs (Intel Xeon)."]}